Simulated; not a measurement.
{"formula": "Rb2LiEuBr6", "space_group": "Fm-3m", "property": "magnetic ground state among collinear orders", "method": {"name": "r²SCAN+rVV10", "program": "dft", "known_error": "On compounds whose moments are Eu's in our tests, it told rightly whether a magnet has a net moment or is an antiferromagnet in 40 of 65, gave a net moment to 25 of the 51 antiferromagnets, and gave moments to all 6 that have no magnetic order. Its competing phases and elements may have used any of our builds. Put on one zero, their energies agreed within 0.13 meV per atom in nine of ten, but about one magnetic run in fifty ended in another state."}, "notes": ["The moments are spins alone, and a site's is that within a sphere whose radius is about 0.4 of its atom's shortest bond.", "r²SCAN puts Eu's filled 4f levels too high, which narrows the gap of a compound of divalent Eu or closes it, and its volume can be 5% too small. It also binds trivalent Eu too weakly, by about 0.6 eV for each Eu atom beyond its usual error, in our test against measurement.", "Beside the open 4f shell of trivalent Ce, Eu or Yb, the gap in r²SCAN+rVV10 usually opens at the 4f levels, and was 4 to 8 times too narrow in our tests on five oxides."], "caution": "Some of these results are doubtful; see the notes after them.", "values": {"magnetic_order": "antiferromagnetic", "kind_of_order_is_decided_in_this_method": false, "net_moment_μB_per_formula_unit": 0.0, "site_moments_μB": {"Eu": [6.24, -6.24], "Br": [0.03, -0.03]}, "list_of_orders": [{"order": "the ground state's order (spins opposed in all of the Eu–Eu pairs at 7.68 Å)", "energy_meV_per_magnetic_atom": -1.3}, {"order": "spins opposed in 1/3 of the Eu–Eu pairs at 7.68 Å", "energy_meV_per_magnetic_atom": -1.0}, {"order": "parallel spins", "energy_meV_per_magnetic_atom": 0}]}, "structure": {"cell": {"a": 10.948}, "sites": [["Rb", "8c", 0.25, 0.25, 0.25], ["Li", "4a", 0, 0, 0], ["Eu", "4b", 0.5, 0.5, 0.5], ["Br", "24e", 0.2429, 0, 0]], "relaxed_in": "r²SCAN+rVV10", "starting_structure": "a guess, made by putting other elements into another crystal's structure, and relaxing or resizing it with learned potentials"}, "ground_state": {"method": "r²SCAN+rVV10", "program": "dft", "energy_above_hull_meV_per_atom": 38}, "notes_on_the_results": {"notes": ["By their coarse meshes of k-points, the list's energies can be several meV off.", "Its Eu has a moment of about 6 μB, which marks it as trivalent, or nearly so. The real trivalent ion has no moment in its ground state, since its orbital moment, which is left out here, cancels its spin. r²SCAN+rVV10 also puts its one empty majority-spin 4f level at or just above the Fermi level, which closes any real gap or makes it far too narrow.", "The magnetic order is undecided, since the lowest states are too close to rank with confidence. One of them has a net moment of 6.0 μB per formula unit, and the values are for another. Spins are opposed in half of the Eu–Eu pairs at 7.74 Å and in all at 10.95 Å. The spins form alternating (111) layers, 6.3 Å apart. With its spins parallel, the net moment is 6.00 μB per formula unit, which counts the spin outside the spheres too. The spins lie 7.7 Å or more apart and hardly couple, so they would be paramagnetic at all but the lowest temperatures.", "This is the lowest state found from ten collinear starts. The list's distances and energies, per Eu, are from rougher runs with fewer k-points, on one structure close to the final one. With the two compared states relaxed and with the full k-points, this state lies 0.9 meV per Eu below parallel spins.", "The starting structure's symmetry leaves electrons in a partly filled degenerate level, so strains that split it were tried too, and led to this state. Parallel spins weren't found with the same distortion, so the small difference between the two may hold more than a coupling of the spins.", "Spin–orbit coupling, which the search of orders leaves out, splits an f shell's levels by itself, so the real crystal may gain nothing by distorting.", "A distortion to a lower symmetry strains the crystal by up to 1.6% and shifts atoms by up to 0.02 Å, which is averaged out in the structure that is given."]}}